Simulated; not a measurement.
{"formula": "Na3LiWO5", "space_group": "P-1", "property": "infrared spectrum", "method": {"name": "r²SCAN, from the harmonic vibrations at Γ and the Born charges", "program": "dft", "known_error": "In our tests of r²SCAN on 200 measured infrared and Raman lines of 41 crystals, half of the frequencies were within 1.6% and nine in ten within 7%, soft ones worst, but no intensity was compared with a measurement."}, "notes": ["By symmetry, the optical modes are 30Ag, seen in Raman spectra alone; and 27Au, seen in infrared spectra alone.", "Only a few kinds of bond are examined in naming a mode's motion, so it may also stretch others.", "The lines are at their harmonic, transverse frequencies. Stability away from Γ wasn't calculated. Intensities are areas, averaged over directions and for a mole of the formula as it's written. A relative one has the largest as 100, and is null where symmetry forbids the line. Only the main shares of the kinetic energy are given.", "The values leave out spin–orbit coupling.", "The remaining notes are on the crystal's structure and ground state.", "In a wide-gap oxide of Ti, V, Nb, Ta, Mo or W, the gap in r²SCAN is typically 0 to 15% below the measured edge of absorption, by our tests."], "values": {"infrared_active_lines": 27, "strongest_line_cm-1": 599, "its_intensity_km_per_mol": 915, "total_intensity_km_per_mol": 5954, "highest_polar_longitudinal_frequency_cm-1": 839, "lines": [{"frequency_cm-1": 76, "symmetry": "Ag", "relative_intensity": null, "raman_active": true, "kinetic_energy": "W 86%", "motion": "turns W₂O₁₀ groups"}, {"frequency_cm-1": 111, "symmetry": "Ag", "relative_intensity": null, "raman_active": true, "kinetic_energy": "Na 43%, W 42%"}, {"frequency_cm-1": 122, "symmetry": "Au", "relative_intensity": 4, "raman_active": false, "kinetic_energy": "Na 87%"}, {"frequency_cm-1": 134, "symmetry": "Ag", "relative_intensity": null, "raman_active": true, "kinetic_energy": "Na 58%, W 34%"}, {"frequency_cm-1": 155, "symmetry": "Au", "relative_intensity": 8, "raman_active": false, "kinetic_energy": "Na 80%"}, {"frequency_cm-1": 156, "symmetry": "Ag", "relative_intensity": null, "raman_active": true, "kinetic_energy": "W 52%, Na 31%, O 16%"}, {"frequency_cm-1": 163, "symmetry": "Au", "relative_intensity": 5, "raman_active": false, "kinetic_energy": "Na 77%, O 16%"}, {"frequency_cm-1": 180, "symmetry": "Ag", "relative_intensity": null, "raman_active": true, "kinetic_energy": "Na 72%, O 26%"}, {"frequency_cm-1": 192, "symmetry": "Ag", "relative_intensity": null, "raman_active": true, "kinetic_energy": "Na 52%, O 30%"}, {"frequency_cm-1": 193, "symmetry": "Au", "relative_intensity": 7, "raman_active": false, "kinetic_energy": "Na 62%, O 18%, W 18%"}, {"frequency_cm-1": 199, "symmetry": "Ag", "relative_intensity": null, "raman_active": true, "kinetic_energy": "Na 67%, O 19%"}, {"frequency_cm-1": 205, "symmetry": "Au", "relative_intensity": 1, "raman_active": false, "kinetic_energy": "Na 72%"}, {"frequency_cm-1": 216, "symmetry": "Ag", "relative_intensity": null, "raman_active": true, "kinetic_energy": "Na 76%, O 15%"}, {"frequency_cm-1": 217, "symmetry": "Au", "relative_intensity": 22, "raman_active": false, "kinetic_energy": "Na 69%, O 19%"}, {"frequency_cm-1": 226, "symmetry": "Au", "relative_intensity": 4, "raman_active": false, "kinetic_energy": "Na 57%, O 33%"}, {"frequency_cm-1": 229, "symmetry": "Ag", "relative_intensity": null, "raman_active": true, "kinetic_energy": "Na 75%, O 19%"}, {"frequency_cm-1": 237, "symmetry": "Au", "relative_intensity": 3, "raman_active": false, "kinetic_energy": "O 77%, Na 18%", "motion": "bends W₂O₁₀ groups"}, {"frequency_cm-1": 241, "symmetry": "Ag", "relative_intensity": null, "raman_active": true, "kinetic_energy": "Na 71%, O 26%"}, {"frequency_cm-1": 246, "symmetry": "Ag", "relative_intensity": null, "raman_active": true, "kinetic_energy": "Na 75%"}, {"frequency_cm-1": 246, "symmetry": "Au", "relative_intensity": 6, "raman_active": false, "kinetic_energy": "Na 38%, O 26%, Li 26%"}, {"frequency_cm-1": 256, "symmetry": "Ag", "relative_intensity": null, "raman_active": true, "kinetic_energy": "O 63%, Na 27%"}, {"frequency_cm-1": 263, "symmetry": "Au", "relative_intensity": 35, "raman_active": false, "kinetic_energy": "Na 52%, O 35%"}, {"frequency_cm-1": 269, "symmetry": "Au", "relative_intensity": 21, "raman_active": false, "kinetic_energy": "O 48%, Na 41%"}, {"frequency_cm-1": 275, "symmetry": "Ag", "relative_intensity": null, "raman_active": true, "kinetic_energy": "O 59%, Na 21%, Li 19%", "motion": "bends W₂O₁₀ groups"}, {"frequency_cm-1": 280, "symmetry": "Ag", "relative_intensity": null, "raman_active": true, "kinetic_energy": "Na 69%, O 29%"}, {"frequency_cm-1": 285, "symmetry": "Au", "relative_intensity": 18, "raman_active": false, "kinetic_energy": "O 46%, Na 34%, Li 16%"}, {"frequency_cm-1": 290, "symmetry": "Au", "relative_intensity": 53, "raman_active": false, "kinetic_energy": "O 38%, Li 29%, Na 28%"}, {"frequency_cm-1": 293, "symmetry": "Ag", "relative_intensity": null, "raman_active": true, "kinetic_energy": "O 49%, Na 48%"}, {"frequency_cm-1": 301, "symmetry": "Au", "relative_intensity": 24, "raman_active": false, "kinetic_energy": "O 53%, Na 37%"}, {"frequency_cm-1": 310, "symmetry": "Ag", "relative_intensity": null, "raman_active": true, "kinetic_energy": "O 60%, Na 28%"}, {"frequency_cm-1": 321, "symmetry": "Ag", "relative_intensity": null, "raman_active": true, "kinetic_energy": "O 60%, Na 32%"}, {"frequency_cm-1": 328, "symmetry": "Au", "relative_intensity": 18, "raman_active": false, "kinetic_energy": "Na 48%, O 30%, Li 18%"}, {"frequency_cm-1": 337, "symmetry": "Ag", "relative_intensity": null, "raman_active": true, "kinetic_energy": "Li 70%, O 17%"}, {"frequency_cm-1": 352, "symmetry": "Au", "relative_intensity": 6, "raman_active": false, "kinetic_energy": "O 83%"}, {"frequency_cm-1": 355, "symmetry": "Ag", "relative_intensity": null, "raman_active": true, "kinetic_energy": "O 68%, Na 18%", "motion": "bends W₂O₁₀ groups"}, {"frequency_cm-1": 358, "symmetry": "Au", "relative_intensity": 27, "raman_active": false, "kinetic_energy": "O 61%, Li 27%", "motion": "bends W₂O₁₀ groups"}, {"frequency_cm-1": 365, "symmetry": "Ag", "relative_intensity": null, "raman_active": true, "kinetic_energy": "O 48%, Li 44%"}, {"frequency_cm-1": 396, "symmetry": "Au", "relative_intensity": 65, "raman_active": false, "kinetic_energy": "O 62%, Li 25%", "motion": "bends W₂O₁₀ groups"}, {"frequency_cm-1": 396, "symmetry": "Ag", "relative_intensity": null, "raman_active": true, "kinetic_energy": "Li 60%, O 34%"}, {"frequency_cm-1": 417, "symmetry": "Au", "relative_intensity": 20, "raman_active": false, "kinetic_energy": "O 71%, Li 19%"}, {"frequency_cm-1": 427, "symmetry": "Au", "relative_intensity": 8, "raman_active": false, "kinetic_energy": "O 57%, Li 35%", "motion": "bends W₂O₁₀ groups"}, {"frequency_cm-1": 431, "symmetry": "Ag", "relative_intensity": null, "raman_active": true, "kinetic_energy": "O 76%", "motion": "bends W₂O₁₀ groups"}, {"frequency_cm-1": 455, "symmetry": "Au", "relative_intensity": 17, "raman_active": false, "kinetic_energy": "O 76%, Li 17%", "motion": "bends W₂O₁₀ groups"}, {"frequency_cm-1": 460, "symmetry": "Ag", "relative_intensity": null, "raman_active": true, "kinetic_energy": "O 91%", "motion": "bends W₂O₁₀ groups"}, {"frequency_cm-1": 476, "symmetry": "Ag", "relative_intensity": null, "raman_active": true, "kinetic_energy": "O 91%", "motion": "bends W₂O₁₀ groups"}, {"frequency_cm-1": 486, "symmetry": "Au", "relative_intensity": 5, "raman_active": false, "kinetic_energy": "O 93%", "motion": "bends W₂O₁₀ groups"}, {"frequency_cm-1": 486, "symmetry": "Ag", "relative_intensity": null, "raman_active": true, "kinetic_energy": "O 94%", "motion": "bends W₂O₁₀ groups"}, {"frequency_cm-1": 519, "symmetry": "Au", "relative_intensity": 42, "raman_active": false, "kinetic_energy": "O 94%", "motion": "stretches W–O"}, {"frequency_cm-1": 560, "symmetry": "Ag", "relative_intensity": null, "raman_active": true, "kinetic_energy": "O 98%", "motion": "stretches W–O"}, {"frequency_cm-1": 596, "symmetry": "Ag", "relative_intensity": null, "raman_active": true, "kinetic_energy": "O 86%", "motion": "stretches W–O antisymmetrically"}, {"frequency_cm-1": 599, "symmetry": "Au", "relative_intensity": 100, "raman_active": false, "kinetic_energy": "O 89%", "motion": "stretches W–O antisymmetrically"}, {"frequency_cm-1": 652, "symmetry": "Ag", "relative_intensity": null, "raman_active": true, "kinetic_energy": "O 93%", "motion": "stretches W–O antisymmetrically"}, {"frequency_cm-1": 652, "symmetry": "Au", "relative_intensity": 53, "raman_active": false, "kinetic_energy": "O 92%", "motion": "stretches W–O antisymmetrically"}, {"frequency_cm-1": 705, "symmetry": "Au", "relative_intensity": 60, "raman_active": false, "kinetic_energy": "O 93%", "motion": "stretches W–O antisymmetrically"}, {"frequency_cm-1": 728, "symmetry": "Ag", "relative_intensity": null, "raman_active": true, "kinetic_energy": "O 93%", "motion": "stretches W–O antisymmetrically"}, {"frequency_cm-1": 808, "symmetry": "Au", "relative_intensity": 17, "raman_active": false, "kinetic_energy": "O 99%", "motion": "stretches W–O"}, {"frequency_cm-1": 825, "symmetry": "Ag", "relative_intensity": null, "raman_active": true, "kinetic_energy": "O 96%", "motion": "stretches W–O"}]}, "structure": {"cell": {"a": 5.612, "b": 5.996, "c": 7.48, "alpha": 76.5, "beta": 71.82, "gamma": 73.55}, "sites": [["Na", "2i", 0.019, 0.2466, 0.4896], ["Na", "2i", 0.174, 0.0541, 0.1143], ["Na", "2i", 0.2009, 0.5477, 0.0995], ["Li", "2i", 0.3901, 0.8574, 0.6556], ["W", "2i", 0.4007, 0.3392, 0.7077], ["O", "2i", 0.1472, 0.1676, 0.772], ["O", "2i", 0.1518, 0.6201, 0.7749], ["O", "2i", 0.3455, 0.9202, 0.3931], ["O", "2i", 0.3492, 0.4496, 0.4236], ["O", "2i", 0.4879, 0.2686, 0.9325]], "relaxed_in": "r²SCAN", "starting_structure": "a calculated one from the Materials Project"}, "ground_state": {"method": "r²SCAN", "program": "dft", "energy_above_hull_meV_per_atom": 0, "magnetic_order": "none"}, "notes_on_the_results": {"notes": ["The Born charges, as means over directions and each element's atoms, are 1.09 for Na, 1.00 for Li, 5.61 for W and −1.98 for O. A line's dipole needn't follow from the mean Born charges, since their principal values run from 0.69 to 1.43 for Na, from 0.51 to 1.61 for Li and from −3.39 to −1.03 for O."]}, "run_times": {"this_property": ["r²SCAN DFPT Γ-point phonons, permittivity and Born charges with their ground state (20 atoms, 48 k-points, further k-points of its own for the field's response): 56 s on 16 vCPUs (AMD EPYC)."]}}